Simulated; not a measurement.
{"formula": "RbPdHBr6", "space_group": "P-1", "property": "refractive index and optical absorption", "method": {"name": "r²SCAN+rVV10 by independent particles, moved to HSE06's gap, without excitons, local fields, phonons or spin–orbit coupling", "program": "dft", "known_error": "In our tests on 54 crystals with direct gaps over 1.2 eV, it missed the refractive index measured below the gap by 3% on average, while Abbe numbers were about a quarter too high, and absorption near the edge was often only half the measured."}, "notes": ["The onsets share the error of HSE06's gap. In our tests on nine compounds of Pd, Pt or Ir without moments, none an oxide, fluoride or chloride, HSE06 missed the measured gap by 0.3 eV on average, either way.", "Coordinates of k are in the reciprocal axes of the conventional cell."], "caution": "The crystal's structure or ground state is in some doubt; see the notes after the results.", "values": {"refractive_index_at_long_wavelengths": 2.64, "electronic_permittivity": 6.98, "refractive_index_at_589_nm": 3.25, "refractive_index_at_589_nm_by_polarisation": {"at 35° from c": 2.56, "at 55° from c": 3.39, "at 23° from a": 3.86}, "birefringence_at_long_wavelengths": 0.625, "birefringence_at_589_nm": 1.304, "abbe_number": null, "onset_of_direct_absorption_at_1_per_μm_eV": 1.49, "onset_above_band_gap_eV": 0.13, "onset_of_direct_absorption_at_10_per_μm_eV": 1.54, "direct_absorption_at_589_nm_per_μm": 41, "efficiency_of_an_ideal_solar_cell_0.5_μm_thick_by_direct_absorption_percent": 28.6}, "structure": {"cell": {"a": 6.298, "b": 6.482, "c": 7.858, "alpha": 105.1, "beta": 107.61, "gamma": 109.35}, "sites": [["Rb", "1a", 0, 0, 0], ["Pd", "1g", 0, 0.5, 0.5], ["H", "1h", 0.5, 0.5, 0.5], ["Br", "2i", 0.0852, 0.5889, 0.2302], ["Br", "2i", 0.2744, 0.2983, 0.5295], ["Br", "2i", 0.3606, 0.8839, 0.7466]], "relaxed_in": "r²SCAN+rVV10", "starting_structure": "a calculated one from the Alexandria database"}, "ground_state": {"method": "r²SCAN+rVV10", "program": "dft", "energy_above_hull_meV_per_atom": 56, "magnetic_order": "none"}, "notes_on_the_results": {"notes": ["Every transition is moved up by 0.54 eV, which makes the least direct gap 1.49 eV, as in HSE06. The band gap in HSE06 is 1.36 eV, and without phonons nothing is absorbed between the two.", "The transition across r²SCAN+rVV10's least direct gap, at a point near k = (−0.38, 0.33, 0.01), is weak: its Kane energy 2|p|²/m is 0.73 eV, as a mean over polarisations. The first transition at that point whose mean Kane energy is 1 eV or more lies 1.98 eV higher. But absorption is strong just above that gap, so the transition across the least direct gap doesn't describe the edge.", "The polarisations' onsets lie close together: their spread, from where one reaches 1 per μm to where all do, is 0.07 eV.", "Up to 8 eV, the mean ε₂, smoothed by 0.1 eV, has peaks of 13 at 2.1 eV and 3.7 at 4.5 eV.", "Light of 589 nm lies above the direct gap, so the index there is the real part of a complex one, which we haven't tested and which can change fast with the wavelength. The mean index doesn't rise from 656 nm to 486, where it is 3.86 and 1.70, so it has no Abbe number.", "Sunlight (AM1.5G) offers 34.4 mA/cm² above the band gap of 1.36 eV, of which a film 500 nm thick on a mirror, with no reflection at its front, absorbs 29.4 by direct transitions. With only the radiative loss of a perfect absorber with that gap, a film's efficiency would be 28.6%.", "The remaining notes are on the crystal's structure and ground state.", "In our tests on compounds of Rh, Ir, Pd, Pt or Au with oxygen or a halogen, so narrow a gap in r²SCAN+rVV10 was typically 45 to 65% narrower than HSE06's, which may itself be too wide."]}, "run_times": {"this_property": ["HSE06 single point with band energies (9 atoms, 75 k-points, bands at 15 k-points): 21 s on 32 vCPUs (Intel Xeon).", "r²SCAN+rVV10 single point with independent-particle optics (9 atoms, 144 k-points, 87 bands, k·p interpolation between the k-points): 37 s on 16 vCPUs (Intel Xeon).", "r²SCAN+rVV10 single point with independent-particle optics (9 atoms, 144 k-points, 1 k-point for the optics, 20 empty bands): 21 s on 16 vCPUs (Intel Xeon).", "Together these used 27 vCPU-minutes."]}}